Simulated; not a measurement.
{"formula": "Na3YNp2S6", "space_group": "C2/m", "property": "relaxed structure and formation energy", "method": {"name": "r²SCAN", "program": "dft", "known_error": "On compounds of Pa to Cm in our tests, with or without rVV10, it missed over 50 measured formation enthalpies by 0.07 to 0.08 eV per atom and 147 volumes by 2.2% on average."}, "notes": ["A learned potential took the relaxation's first steps, and DFT finished it. No distortion of lower symmetry was looked for, except any that an order of spins or orbitals brings, so the crystal may be unstable against one.", "The values with spin–orbit coupling rest on a further run, with no atom moved and the spins started along c. All the others leave it out. With Pa to Cm we haven't tested the coupling's effect on the formation energy against measurement, and it can differ much between functionals and between programs.", "The hull is built from a list of measured and predicted phases of these elements, in the same method. Most of those were relaxed by a learned potential and then loosely by DFT, which in a few left the potential's cell as it was.", "In our tests the cohesive energies of 22 transition metals missed by 0.4 eV per atom on average, and a compound carries its elements' errors in proportion.", "In our tests the cohesive energies of Th to Cm missed by up to 1 eV per atom.", "A label such as Na1 counts that element's sites, in the structure's order.", "The formation energy is relative to bcc Na, hcp Y (ferromagnetic in r²SCAN, unlike the real metal; the moments lower that metal by about 40 meV per Y atom), α-Np and orthorhombic S₈.", "Our list of phases has no other structure of this formula, so none was compared.", "A partly filled 5f shell has several states in r²SCAN, and a calculation can end in one that is up to 0.1 eV per atom above the lowest, with another gap and another ranking of the magnetic orders.", "The moments on neptunium are the spins alone, without the orbital moment, which opposes the spin and is usually as large or larger. The real moments on neptunium, and their order, may be quite different, or they may vanish.", "Neptunium has no stable isotope, so this crystal is radioactive.", "With spin–orbit coupling a gap in r²SCAN is usually too narrow, so it needn't be nearer the real one than the gap without.", "r²SCAN can choose the wrong magnetic order, or give one to a crystal that really has none."], "caution": "Some of these results are doubtful; see the notes after them.", "structure": {"cell": {"a": 7.037, "b": 12.189, "c": 7.011, "beta": 109.55}, "sites": [["Na", "2a", 0, 0, 0], ["Na", "4g", 0, 0.3336, 0], ["Y", "2d", 0, 0.5, 0.5], ["Np", "4h", 0, 0.1667, 0.5], ["S", "4i", 0.25, 0, 0.7304], ["S", "8j", 0.2405, 0.3366, 0.7313]], "relaxed_in": "r²SCAN", "before_relaxation": {"source": "a calculated one from the Alexandria database", "space_group": "C2/m", "cell": {"a": 6.942, "b": 12.024, "c": 7.06, "beta": 109.14}, "sites": [["Na", "2a", 0, 0, 0], ["Na", "4g", 0, 0.3336, 0], ["Y", "2d", 0, 0.5, 0.5], ["Np", "4h", 0, 0.1667, 0.5], ["S", "4i", 0.2423, 0, 0.7276], ["S", "8j", 0.2427, 0.3332, 0.7275]]}}, "values": {"formation_energy_eV_per_atom": -2.0, "energy_above_hull_meV_per_atom": null, "cohesive_energy_eV_per_atom": 4.82, "band_gap_eV": 0.68, "gap_is_direct": false, "least_direct_gap_eV": 0.93, "density_g_per_cm3": 4.83, "volume_Å3_per_atom": 23.61, "magnetic_order": "ferromagnetic", "kind_of_order_is_decided_in_this_method": false, "net_moment_μB_per_formula_unit": 8.0, "formation_energy_with_spin_orbit_eV_per_atom": -1.968, "band_gap_with_spin_orbit_eV": 0.48, "dimensions_of_bonding": 3, "is_polar": false, "nearest_neighbours_Å": {"Y–S": 2.76, "Np–S": 2.82, "Na–S": 2.92}, "neighbours": {"Na1": "6 S (4 at 2.92 and 2 at 2.98 Å) [NaS₆ octahedron, angles 86 to 94°]", "Na2": "6 S (2 at 2.92, 2 at 2.93 and 2 at 2.98 Å) [NaS₆ octahedron, angles 86 to 93°]", "Y": "6 S at 2.76 Å [YS₆ octahedron]", "Np": "6 S at 2.82 Å [NpS₆ octahedron, angles 85 to 93°]", "S1": "1 Y at 2.76 Å, 2 Np at 2.82 Å and 3 Na (2 at 2.93 and 1 at 2.98 Å)", "S2": "1 Y at 2.76 Å, 2 Np at 2.82 Å and 3 Na (2 at 2.92 and 1 at 2.98 Å)"}, "lowest_mixture_of_other_formulas": null, "energy_above_that_mixture_meV_per_atom": null}, "notes_on_the_results": {"notes": ["Another state ties with parallel spins, which are shown by convention.", "Through its 6 S, each Na shares edges with 6 Na, 2 Y and 4 Np, and corners with 2 Y and 4 Np. Through its 6 S, Y shares edges with 6 Na and 6 Np, and corners with 6 Na. Through its 6 S, Np shares edges with 6 Na, 3 Y and 3 Np, and corners with 6 Na.", "The magnetic order is undecided, since the lowest states are too close to rank with confidence.", "The gap depends on the order: in r²SCAN and on the same k-points, another state, with opposed spins and no net moment, has a gap that is 0.28 eV wider.", "The band gap is indirect, from Γ to the zone-boundary point k = (0.5, 0.5, −0.5). Both edges of the gap belong to the majority spin. The least direct gap within one spin lies at the zone-boundary point k = (0.5, 0.5, −0.5). r²SCAN puts the filled 5f levels of neptunium too high and the empty ones too low, so the real gap may be much wider than r²SCAN's. Here k is in the reciprocal axes of the conventional cell.", "A run with spin–orbit coupling can settle in several states, so it was started both afresh and from the saved density of a run without the coupling. The start from the density gives the values with the coupling, since it ended 170 meV per Np atom below the fresh start, which had a gap of 0.10 eV. These starts can't rule out a still lower state. Each run that read the density was on the DFT code, and its time includes a repeat of the run that saved it."]}, "run_times": {"relaxation_and_ground_state": ["The learned potential PET-OMat, first guess at the structure, which DFT may not use (12 atoms): 7 s on 4 vCPUs (Intel Xeon).", "r²SCAN single point, 3 runs (12 atoms, spin-polarised): from 60 s to 2.0 min (both of those: 4×4×4 k-mesh, light settings) on 4 vCPUs (Intel Xeon), summing to 4.1 min.", "r²SCAN single point, 16 runs (spin-polarised): from 13 s (24 atoms, 32 k-points, light settings) to 94 min (48 atoms, 48 k-points) on 16 vCPUs, summing to 1.7 h.", "r²SCAN relaxation (12 atoms, 80 k-points, spin-polarised, 7 steps): 94 s on 16 vCPUs (Intel Xeon).", "r²SCAN relaxation (48 atoms, 16 k-points, spin-polarised, 4 steps): 23 min on 32 vCPUs (Intel Xeon).", "r²SCAN relaxation, with its SCF unconverged (48 atoms, 16 k-points, spin-polarised): 1.8 min on 16 vCPUs (AMD EPYC).", "r²SCAN single point with band energies, 2 runs (12 atoms, 192 k-points, spin-polarised): 35 s (bands at 18 k-points) and 2.8 min (bands at 150 k-points) on 16 vCPUs.", "r²SCAN single point with band energies (12 atoms, 36 k-points, bands at 13 k-points, spin-polarised): 65 s on 4 vCPUs (Intel Xeon).", "r²SCAN+SOC single point with band energies, 2 runs (12 atoms, 36 k-points): 85 s (bands at 13 k-points) and 4.8 min (with a search for the band edges over many further k-points) on 16 vCPUs (AMD EPYC).", "r²SCAN+SOC single point with band energies, 2 runs (12 atoms, 36 k-points): 8.2 min (bands at 13 k-points) and 32 min (with a search for the band edges over many further k-points) on 4 vCPUs (Intel Xeon).", "Together these used 46 vCPU-hours."]}}